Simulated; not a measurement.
{"formula": "CuAl3P2Se2", "space_group": "P-4m2", "property": "core-level shift in X-ray photoemission", "of": {"line": "Se 3d", "reference": "2H-NbSe₂, in space group 194"}, "method": {"name": "r²SCAN without spin–orbit coupling, with a core electron taken out of one atom in a supercell of 64 atoms, and the valence electrons relaxed (ΔSCF). Our own script subtracts the reference crystal's result", "program": "VASP 6.6.1, with our DFT code and pydefect 0.10.1 for a charged supercell's images", "known_error": "In our tests on 31 lines of mostly covalent crystals with a gap and no oxygen or halogen, it missed the measured shifts by 0.3 eV on average, usually too high, and by about 0.9 in diamond, AlN and ZnS, while in ionic oxides most shifts were about 1 eV too high."}, "notes": ["The hole leaves the supercell charged. The screening part includes a correction of +0.26 eV for its periodic images, with the electrons' permittivity of 7.1 to 7.4 that our DFT code gives in r²SCAN.", "Counted from the valence band's top, as the known error's measurements of such crystals are too, a shift tells as much of that top as of the atom's charge. Counted from the Fermi level, as most spectra are, the line would lie higher by up to that top's real distance from the conduction band. The top is r²SCAN's, whose error differs between kinds of state, so a small shift between two crystals with unlike tops may be the functional's.", "A positive shift is a higher binding energy than the reference's. The initial-state part is from the level's depth in the ground state, and the screening part is positive where the hole is screened less well than in the reference. Satellites, vibrations and surfaces are left out.", "The level's depth is from the crystal's own cell, and the screening part from two runs of the supercell with the same settings, with the hole and without. There the hole's atom is a species of its own, and the others may have softer PAW files.", "The reference was calculated at its measured structure.", "The remaining notes are on the crystal's structure and ground state.", "r²SCAN puts Cu's and Ag's filled d levels too high, so such a compound's gap is typically 0.6 to 1.1 eV too narrow, and can close."], "structure": {"cell": {"a": 3.891, "c": 11.126}, "sites": [["Cu", "1a", 0, 0, 0], ["Al", "1d", 0, 0, 0.5], ["Al", "2f", 0.5, 0.5, 0.2558], ["P", "2g", 0, 0.5, 0.3773], ["Se", "2g", 0, 0.5, 0.8731]], "relaxed_in": "r²SCAN", "starting_structure": "a calculated one, made by putting other elements into a structure from the Materials Project or the Crystallography Open Database and relaxing it with the learned potential PET-OMat"}, "values": {"binding_energy_from_the_valence_band_top_eV": 54.46, "binding_energy_shift_eV": 1.36, "initial_state_part_eV": 0.51, "screening_part_eV": 0.85, "counted_from": "the valence band's top", "reference_counted_from": "the Fermi level"}, "ground_state": {"method": "r²SCAN", "program": "our DFT code", "energy_above_hull_meV_per_atom": 6, "magnetic_order": "none"}, "run_times": {"this_property": ["Our DFT code, r²SCAN DFPT permittivity and Born charges with their ground state (8 atoms, 196 k-points, further k-points of its own for the field's response): 20 s on 16 vCPUs (AMD EPYC).", "pydefect, image-charge correction: 2 s on 4 vCPUs (AMD EPYC).", "Its runs, timed or not, include those on its reference."]}}